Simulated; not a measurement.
{"formula": "MoHS", "space_group": "P2_1/m", "property": "Bader charges", "method": {"name": "r²SCAN+rVV10, with Bader's analysis of the density", "program": "our DFT code", "known_error": "In our tests on over 100 crystals, our DFT code's and VASP's mean charges of an element differed by 0.01 e in the median, and by about 0.3 e at most, in perchlorates, where our DFT code's match a calculation with all the electrons."}, "notes": ["A Bader charge is not an oxidation state: in a salt it's usually smaller, and in an alloy it also counts how the atoms share the space.", "Our own script averages the atoms' charges, and gives any maximum of the density on a bond between two like atoms of a non-metal or metalloid to those atoms.", "Electrons between the atoms, as in an electride, count as an atom's unless the density has a maximum there."], "structure": {"cell": {"a": 4.761, "b": 3.108, "c": 6.057, "beta": 105.3}, "sites": [["Mo", "2e", 0.2368, 0.25, 0.0186], ["H", "2e", 0.6464, 0.25, 0.151], ["S", "2e", 0.8211, 0.25, 0.704]], "relaxed_in": "r²SCAN+rVV10", "starting_structure": "a calculated one from the Alexandria database"}, "values": {"mean_charges_e": {"Mo": 1.13, "H": -0.47, "S": -0.67}, "mean_basin_volumes_Å3": {"Mo": 13.3, "H": 6.6, "S": 23.3}}, "ground_state": {"method": "r²SCAN+rVV10", "program": "our DFT code", "energy_above_hull_meV_per_atom": 85, "magnetic_order": "none"}, "run_times": {"this_property": ["Our DFT code, r²SCAN+rVV10 single point with Bader charges (6 atoms, 1,008 k-points): 7 s on 16 vCPUs (Intel Xeon)."]}}